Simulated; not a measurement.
{"formula": "Zr5GaSi3", "space_group": "P6_3/mcm", "property": "electric field gradients and quadrupole couplings", "method": {"name": "r²SCAN", "program": "dft", "known_error": "In our tests on 74 crystals, 83 quadrupole couplings of various elements lay typically 10% from the measured ones, and within 25% four times in five, though small ones can be far off."}, "notes": ["The gradients are for atoms at rest. Vzz is the tensor's principal value of largest size. A coupling is the size of eQVzz/h, for the isotope's tabulated quadrupole moment Q (Stone, IAEA, INDC(NDS)-0833, 2021). A site's number counts its element's sites in the structure's order."], "caution": "Some of these results are doubtful; see the notes after them.", "values": {"sites": {"Zr1": {"Vzz_1e21_V_per_m2": 4.19, "asymmetry": 0.0, "isotope": "91Zr", "quadrupole_coupling_size_MHz": 17.8, "highest_NQR_line_MHz": 5.35}, "Zr2": {"Vzz_1e21_V_per_m2": -1.81, "asymmetry": 0.86, "isotope": "91Zr", "quadrupole_coupling_size_MHz": 7.71, "highest_NQR_line_MHz": 2.09}, "Ga": {"Vzz_1e21_V_per_m2": 3.41, "asymmetry": 0.0, "Vzz_axis": "along c (towards a neighbouring Ga)", "isotope": "69Ga", "quadrupole_coupling_size_MHz": 14.1, "highest_NQR_line_MHz": 7.06}, "Si": {"Vzz_1e21_V_per_m2": -2.0, "asymmetry": 0.9}}}, "structure": {"cell": {"a": 8.235, "c": 5.672}, "sites": [["Zr", "4d", "1/3", "2/3", 0], ["Zr", "6g", 0.2756, 0, 0.25], ["Ga", "2b", 0, 0, 0], ["Si", "6g", 0.6147, 0, 0.25]], "relaxed_in": "r²SCAN", "starting_structure": "a guess, made by putting other elements into another crystal's structure, and relaxing or resizing it with learned potentials"}, "ground_state": {"method": "r²SCAN", "program": "dft", "energy_above_hull_meV_per_atom": 108, "magnetic_order": "none"}, "notes_on_the_results": {"notes": ["By Löwdin's projections, Ga's p orbital along the axis of Vzz holds 0.73 electrons, and the two across it 0.80 each on average. These counts move charge from anions to cations, so they compare only between sites with like neighbours, and to about 0.03 electron. In our tests an imbalance of under 0.2 electron followed the gradient poorly.", "At Zr1, Zr2 and Si, a coarser mesh of k-points may change the gradient by up to a quarter, or by 0.04 × 10²¹ V/m² where it is small.", "Where the asymmetry is near 1, Vzz's sign and axis say little."]}, "run_times": {"this_property": ["r²SCAN single point with electric field gradients (18 atoms, 704 k-points): 19 s on 16 vCPUs (Intel Xeon).", "r²SCAN single point with electric field gradients (18 atoms, 324 k-points): 39 s on 4 vCPUs (Intel Xeon).", "r²SCAN single point (18 atoms, 324 k-points): 55 s on 4 vCPUs (Intel Xeon).", "Together these used 11 vCPU-minutes."]}}